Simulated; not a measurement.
{"formula": "SrNi4As2", "space_group": "R-3m", "property": "electric field gradients and quadrupole couplings", "method": {"name": "r²SCAN", "program": "our DFT code", "known_error": "In our tests on 74 crystals, 83 quadrupole couplings of various elements lay typically 10% from the measured ones, and within 25% four times in five, though small ones can be far off."}, "notes": ["The gradients are for atoms at rest. Vzz is the tensor's principal value of largest size. A coupling is the size of eQVzz/h, for the isotope's tabulated quadrupole moment Q (Stone, IAEA, INDC(NDS)-0833, 2021). A site's number counts its element's sites in the structure's order."], "caution": "Some of these results are doubtful; see the notes after them.", "values": {"sites": {"Sr": {"Vzz_1e21_V_per_m2": -2.93, "asymmetry": 0.0, "isotope": "87Sr", "quadrupole_coupling_size_MHz": 21.6, "highest_NQR_line_MHz": 3.6}, "Ni1": {"Vzz_1e21_V_per_m2": 1.55, "asymmetry": 0.0, "isotope": "61Ni", "quadrupole_coupling_size_MHz": 6.07, "highest_NQR_line_MHz": 3.04}, "Ni2": {"Vzz_1e21_V_per_m2": -1.06, "asymmetry": 0.0, "isotope": "61Ni", "quadrupole_coupling_size_MHz": 4.17, "highest_NQR_line_MHz": 2.09}, "As": {"Vzz_1e21_V_per_m2": -6.97, "asymmetry": 0.0, "Vzz_axis": "along c (towards a neighbouring Ni)", "isotope": "75As", "quadrupole_coupling_size_MHz": 52.4, "highest_NQR_line_MHz": 26.2}}}, "structure": {"cell": {"a": 3.987, "c": 23.646}, "sites": [["Sr", "3a", 0, 0, 0], ["Ni", "6c", 0, 0, 0.1455], ["Ni", "6c", 0, 0, 0.4463], ["As", "6c", 0, 0, 0.2442]], "relaxed_in": "r²SCAN", "starting_structure": "a calculated one from the Alexandria database"}, "ground_state": {"method": "r²SCAN", "program": "our DFT code", "energy_above_hull_meV_per_atom": 43, "magnetic_order": "none"}, "notes_on_the_results": {"notes": ["By Löwdin's projections, As's p orbital along the axis of Vzz holds 1.36 electrons, and the two across it 1.28 each on average. These counts move charge from anions to cations, so they compare only between sites with like neighbours, and to about 0.03 electron. In our tests an imbalance of under 0.2 electron followed the gradient poorly.", "The gradient at Ni1 and Ni2 is less sure than the known error says. In our repeats of gradients over 0.3 × 10²¹ V/m² that passed our other checks, our DFT code's and VASP's sizes differed by over a quarter at 17 of 48 sites of Ni and 12 of 44 of Ir, against 4% of all others.", "At Sr, Ni1 and Ni2, a coarser mesh of k-points may change the gradient by up to a quarter, or by 0.04 × 10²¹ V/m² where it is small."]}, "run_times": {"this_property": ["Our DFT code, r²SCAN single point with electric field gradients (7 atoms, 4,096 k-points): 18 s on 16 vCPUs (AMD EPYC).", "Our DFT code, r²SCAN single point with electric field gradients (7 atoms, 2,048 k-points): 30 s on 4 vCPUs (AMD EPYC).", "Our DFT code, r²SCAN single point (7 atoms, 1,024 k-points): 24 s on 4 vCPUs (AMD EPYC).", "Together these used 8.4 vCPU-minutes."]}}